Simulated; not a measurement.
{"formula": "Sr2AuAl", "space_group": "Amm2", "property": "Bader charges", "method": {"name": "r²SCAN, with Bader's analysis of the density", "program": "our DFT code", "known_error": "In our tests on over 100 crystals, our DFT code's and VASP's mean charges of an element differed by 0.01 e in the median, and by about 0.3 e at most, in perchlorates, where our DFT code's match a calculation with all the electrons."}, "notes": ["A Bader charge is not an oxidation state: in a salt it's usually smaller, and in an alloy it also counts how the atoms share the space.", "Our own script averages the atoms' charges, and gives any maximum of the density on a bond between two like atoms of a non-metal or metalloid to those atoms.", "Electrons between the atoms, as in an electride, count as an atom's unless the density has a maximum there.", "The values leave out spin–orbit coupling."], "values": {"mean_charges_e": {"Sr": 1.29, "Au": -2.4, "Al": -0.19}, "mean_basin_volumes_Å3": {"Sr": 23.7, "Au": 47.0, "Al": 32.6}}, "structure": {"cell": {"a": 4.525, "b": 5.017, "c": 11.174}, "sites": [["Sr", "2a", 0, 0, 0], ["Sr", "2b", 0.5, 0, 0.2919], ["Au", "2a", 0, 0, 0.7026], ["Al", "2b", 0.5, 0, 0.5998]], "relaxed_in": "r²SCAN", "starting_structure": "a calculated one from the Alexandria database"}, "ground_state": {"method": "r²SCAN", "program": "our DFT code", "energy_above_hull_meV_per_atom": 42, "magnetic_order": "none"}, "run_times": {"this_property": ["Our DFT code, r²SCAN single point with Bader charges (4 atoms, 1,760 k-points): 55 s on 4 vCPUs (Intel Xeon)."]}}